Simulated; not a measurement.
{"formula": "NaNdSeS", "space_group": "R3m", "property": "band gap", "method": {"name": "HSE06, without phonons or spin–orbit coupling", "program": "our DFT code", "known_error": "In our tests on six semiconductors with 4f electrons in the core, HSE06's gap was narrower than the measured one, mostly an edge of absorption, by 0.35 eV on average and by up to 0.6."}, "notes": ["Real 4f levels can lie within the gap, and absorb light below it.", "Coordinates of k are in the reciprocal axes of the conventional cell.", "The remaining notes are on the crystal's structure and ground state.", "Nd is calculated as trivalent, with its 4f electrons held in the core, so their moment and levels are left out. Its PAW file is pslibrary's, regenerated with an added f projector that was set by agreement with VASP."], "structure": {"cell": {"a": 4.176, "c": 20.208}, "sites": [["Na", "3a", 0, 0, 0], ["Nd", "3a", 0, 0, 0.4945], ["Se", "3a", 0, 0, 0.2454], ["S", "3a", 0, 0, 0.7528]], "relaxed_in": "r²SCAN+rVV10", "starting_structure": "a calculated one from the Alexandria database"}, "values": {"band_gap_eV": 2.7, "gap_type": "indirect", "valence_top_at": "Γ", "conduction_bottom_at": "zone-boundary point k = (0, 0.5, 1)", "least_direct_gap_eV": 3.45, "least_direct_gap_at": "zone-boundary point k = (0, 0.5, 1)"}, "ground_state": {"method": "r²SCAN+rVV10", "program": "our DFT code", "energy_above_hull_meV_per_atom": 4, "band_gap_eV": 2.2, "magnetic_order_without_4f_moments": "none"}, "run_times": {"this_property": ["Our DFT code, HSE06 single point with band energies (4 atoms, 108 k-points, bands at 2 k-points): 21 s on 16 vCPUs (Intel Xeon)."]}}